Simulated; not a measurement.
{"formula": "Mn2Co3Ge", "space_group": "P-3m1", "property": "plasma frequency and Fermi velocity", "method": {"name": "r²SCAN", "program": "The DFT code and BoltzTraP2 26.3.1", "known_error": "In our tests on 28 metals, its plasma frequencies missed the measured ones by 13% in the median and were mostly too high, most of all in the magnets Fe and FeSn, at 1.7 and 2.6 times the measured."}, "notes": ["BoltzTraP2 interpolated the bands from 1103 irreducible k-points. The sums over the Fermi surface are at 300 K, without spin–orbit coupling. The plasma frequency is Drude's, unscreened. All electrons are taken to have one mean free path λ, which isn't calculated. Correlations that make electrons heavier are left out.", "These are the figures of the magnetic order that is given, and can change much with that order.", "The remaining notes are on the crystal's structure and ground state.", "r²SCAN puts the magnetic metals Cr, Fe and Co too low in energy beside many of their compounds, so one that has been made can seem unstable, most of all where that element is among its competing phases.", "r²SCAN can give a metal moments that are too large, or that the real one lacks, and can choose the wrong order.", "r²SCAN's large moments on Mn made several metals' volumes over 5% too large in our tests."], "structure": {"cell": {"a": 4.018, "c": 9.855}, "sites": [["Mn", "1a", 0, 0, 0], ["Mn", "1b", 0, 0, 0.5], ["Mn", "2d", "1/3", "2/3", 0.1659], ["Co", "2c", 0, 0, 0.2511], ["Co", "2d", "1/3", "2/3", 0.418], ["Co", "2d", "1/3", "2/3", 0.9163], ["Ge", "2d", "1/3", "2/3", 0.6671]], "relaxed_in": "r²SCAN", "starting_structure": "a guess, made by putting other elements into another crystal's structure, and relaxing or resizing it with learned potentials"}, "values": {"plasma_frequency_eV": 2.91, "rms_fermi_velocity_1e5_m_per_s": 2.9, "resistivity_times_mean_free_path_1e-16_ohm_m2": 19.2, "lowest_plasma_frequency_eV": 2.83, "highest_plasma_frequency_eV": 3.07, "resistivity_times_mean_free_path_along_best_axis_1e-16_ohm_m2": 17.8, "resistivity_times_mean_free_path_along_worst_axis_1e-16_ohm_m2": 19.9, "spin_polarisation_of_current_percent": 98}, "ground_state": {"method": "r²SCAN", "program": "dft", "energy_above_hull_meV_per_atom": 19, "magnetic_order": "ferromagnetic"}, "notes_on_the_results": {"notes": ["The plasma frequency is 2.83 eV in the ab plane and 3.07 along c, with a root mean square of 2.91.", "The resistivity times λ is 19.9 × 10⁻¹⁶ Ω m² in the ab plane and 17.8 along c, with a harmonic mean of 19.2.", "The mean plasma frequency is 2.90 eV for the majority spin and 0.31 eV for the minority spin, which add in squares. In these sums the two spins have 0.42 and 0.03 states per eV and atom, with root-mean-square velocities of 2.97 and 1.28 × 10⁵ m/s. With one relaxation time, the current's spin polarisation is 98%, in favour of the majority spin."]}, "run_times": {"this_property": ["r²SCAN single point with band energies, 10 runs (12 atoms, 576 k-points, spin-polarised): from 18 s (bands at 69 k-points) to 53 s (bands at 320 k-points) on 16 vCPUs (AMD EPYC), summing to 5.5 min.", "BoltzTraP2, band interpolation and Boltzmann transport, 4 runs (12 atoms, 14 bands): from 7 s (69 irreducible k-points) to 12 s (1,103 irreducible k-points) on 4 vCPUs (AMD EPYC), summing to 36 s.", "Together these used 90 vCPU-minutes."]}}